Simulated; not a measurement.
{"material": "amorphous SiO₂/largely crystalline HfO₂ with an oxide layer of 75% Ta and 25% Ga", "family": "dipole layers between amorphous silica and largely crystalline hafnia", "design": {"dopant": "Ga", "codopant": "Ta", "share": 75}, "added_cations_1e14_per_cm2": {"Ga": 1.81, "Ta": 5.44}, "method": "Learned potentials made this structure. NEP89 quenched the two films, and PET-MAD relaxed them, and then, with every mass set to 25 u, melted the middle of the stack at 5000 K, held it at 3200 K for 4.5 ps, cooled it to 1400 K in 9 ps and then to 100 K, and relaxed it. r²SCAN at 500 eV (PAW, Γ point, dipole correction) then relaxed it for up to 12 steps, towards 0.12 eV/Å. Atoms tagged 0 stayed where the potentials put them, and those tagged 2 moved as one body. The undoped stacks' and crystalline oxides' values were calculated beforehand in the DFT code, with the same PAW files. A threshold shift is the vacuum step of a blank, which is the same stack with a layer of HfO₂, less this stack's.", "check_against_measurements": "This method missed its check: for six elements, differences between mean shifts were 0.32 V off, where 0.25 was allowed and predicting no change gives 0.44. That supports a large change's direction, and not its size. The other quantities are unchecked. No measured shift was compared for Ga.", "limits": "There is no silicon channel, gate metal or fixed charge, and the layer was put at the interface by hand. The potentials have no explicit long-range electrostatics. PET-MAD's energies favour large dipoles more than r²SCAN's do, so it probably exaggerates differences between layers. The slab's free faces can set its gap. The melt's height is fixed by an assumed volume for each oxide, which the added thickness mostly repeats.", "note": "This is one small glass. Its step scatters from glass to glass by 0.6 to 1.2 V, depending on the layer, so only the mean of many is a prediction. A state's shares are as the DFT code divides it among the atoms, and another division would give other shares.", "zero_of_the_shifts": "The blank only adds HfO₂ to HfO₂, which should shift nothing, yet its vacuum step lies 0.26 ± 0.05 V from that of the stack with no layer, for an unknown cause. So the zero of these shifts is unsure by about that much, and those from the blank were mostly more negative than the measured ones. This layer's mean shift is negative from the blank and positive from the stack with no layer, so the calculation doesn't show which way it moves a threshold.", "threshold_shift_of_all_cells_V": {"mean": -0.124, "standard_error": 0.075, "cells": 127, "mean_from_the_stack_with_no_layer": 0.145}, "r2SCAN": {"vacuum_step_hafnia_less_silica_eV": -1.998, "slab_gap_eV": 3.963, "highest_filled_state_shares": {"O": 0.95, "Si": 0.03, "Hf": 0.01, "Ga": 0.0, "Ta": 0.02}, "lowest_empty_state_shares": {"O": 0.33, "Si": 0.0, "Hf": 0.09, "Ga": 0.0, "Ta": 0.58}, "threshold_shift_V": 0.702, "largest_force_left_eV_per_angstrom": 0.097, "dopants": {"Ga": {"effective_coordination_number": 3.86, "oxygen_bond_angstrom": 1.844, "share_of_its_oxygens_on_Si": 0.5, "share_of_its_oxygens_on_Hf": 0.25}, "Ta": {"effective_coordination_number": 5.03, "oxygen_bond_angstrom": 1.938, "share_of_its_oxygens_on_Si": 0.27, "share_of_its_oxygens_on_Hf": 0.67}}, "Si_O_Si_bridges": 40, "oxygens_on_one_Si": 16, "O_O_bonds": 0}, "structure_from_the_learned_potentials": {"cell_angstrom": [10.5, 10.5, 29.0], "elements": "O O Si O O O O Si O O O Si O O O Si O Si Si O O O O O O O Si O Si Si O O O Si O O Si O Si O Si O O O O Si O O Si O Si O O O O Si O O Si O O Si Si O O Si Si O Si Si O O O O Hf O O O O O O O O O Hf Hf O Hf Hf O O Hf O Hf O O O Hf O Hf Hf O O O O O O Hf Hf O O O Hf Hf O O Hf O Hf O O Hf O O O Hf O O O O Hf Hf O Hf O O O Hf O O O O Hf Hf O Ga O O Ta O O O O O Ga Ta Ta O O O Ta O Ta O O O O O O Ta", "tags": "10001001100001100100101100100110101011111001100111110011100001001111001122121112221222121112211211212121222122111212121122221221111222112111212111111111111111111111111111", "positions_angstrom": [[6.396, 9.135, 9.685], [10.329, 9.98, 5.269], [3.38, 1.358, 5.972], [6.757, 5.049, 8.166], [8.335, 5.457, 12.565], [6.169, 8.656, 5.469], [4.841, 9.188, 7.651], [1.723, 6.025, 13.48], [4.757, 1.175, 11.684], [3.032, 5.545, 5.044], [8.821, 7.913, 5.345], [7.364, 7.682, 6.012], [7.902, 3.769, 6.197], [8.126, 7.402, 10.395], [3.905, 9.663, 10.157], [0.332, 0.782, 6.088], [10.494, 8.426, 7.377], [4.162, 2.079, 8.927], [10.331, 9.633, 8.467], [9.469, 2.91, 8.193], [8.341, 7.848, 13.861], [4.723, 3.605, 8.793], [5.554, 5.436, 10.654], [5.384, 0.99, 9.088], [10.488, 4.592, 6.489], [1.016, 7.548, 5.078], [10.341, 3.349, 9.521], [3.54, 8.05, 5.706], [9.413, 3.357, 6.633], [5.92, 2.335, 11.708], [2.161, 0.364, 11.733], [0.295, 0.471, 7.691], [0.39, 1.982, 10.215], [10.304, 8.426, 5.747], [4.02, 9.297, 12.739], [1.853, 0.997, 5.652], [9.615, 4.52, 12.295], [2.292, 5.682, 14.978], [5.228, 8.562, 13.527], [3.64, 3.348, 16.449], [1.548, 0.85, 10.284], [9.912, 2.078, 5.765], [6.963, 6.157, 5.709], [6.962, 8.68, 16.366], [0.919, 4.457, 8.951], [3.625, 4.202, 5.81], [1.872, 6.428, 7.21], [0.57, 5.145, 12.759], [7.716, 8.373, 9.167], [3.082, 5.849, 12.492], [5.982, 4.366, 9.508], [0.927, 9.924, 9.693], [3.558, 1.579, 7.579], [3.666, 2.724, 5.121], [5.887, 7.272, 12.613], [5.111, 9.88, 9.094], [1.149, 7.52, 13.69], [4.324, 0.111, 5.505], [2.386, 6.914, 5.726], [5.187, 4.408, 6.178], [7.48, 7.823, 7.612], [7.775, 4.42, 16.565], [4.714, 9.126, 6.05], [2.556, 3.998, 7.034], [9.122, 3.622, 16.143], [3.722, 10.408, 11.608], [6.953, 0.674, 13.84], [2.854, 1.788, 9.841], [6.7, 4.818, 6.555], [1.29, 4.928, 7.445], [4.998, 5.364, 14.452], [8.857, 9.534, 9.056], [6.474, 5.703, 23.892], [1.224, 8.457, 22.131], [10.068, 2.904, 18.131], [1.215, 5.729, 21.94], [8.281, 7.274, 18.156], [1.188, 7.462, 18.562], [4.678, 7.92, 14.87], [4.728, 8.458, 22.119], [4.726, 0.483, 21.934], [6.474, 0.452, 23.887], [6.724, 4.486, 20.31], [2.971, 5.704, 23.886], [9.976, 9.576, 22.429], [8.222, 1.74, 23.524], [6.402, 7.018, 19.877], [8.223, 6.988, 23.521], [8.326, 0.632, 19.846], [3.164, 1.892, 19.787], [8.15, 2.101, 18.414], [4.724, 1.741, 23.518], [4.722, 3.207, 22.129], [2.834, 3.657, 18.384], [1.528, 2.062, 17.997], [9.974, 8.141, 23.956], [9.453, 3.203, 13.216], [4.732, 0.574, 19.837], [6.472, 8.144, 23.943], [4.626, 5.944, 19.574], [4.723, 6.993, 23.513], [2.806, 4.686, 20.246], [6.471, 2.894, 23.953], [10.162, 1.804, 19.822], [1.22, 3.204, 22.128], [9.971, 5.699, 23.892], [8.23, 8.453, 22.131], [9.927, 8.495, 18.606], [9.969, 4.323, 22.421], [9.97, 2.892, 23.949], [4.603, 9.608, 18.394], [9.851, 7.154, 20.135], [8.229, 5.959, 19.841], [2.97, 4.325, 22.421], [10.086, 9.832, 20.221], [2.977, 8.143, 23.942], [9.679, 2.153, 14.809], [9.977, 0.451, 23.9], [6.513, 8.529, 18.449], [2.943, 9.832, 20.251], [2.971, 2.893, 23.948], [2.977, 9.576, 22.417], [8.229, 0.478, 21.943], [4.725, 5.728, 21.936], [8.279, 9.794, 18.389], [1.222, 1.74, 23.52], [2.978, 0.452, 23.885], [0.899, 4.484, 18.286], [5.413, 1.578, 18.036], [6.494, 9.798, 20.206], [3.926, 6.337, 15.956], [6.474, 4.325, 22.423], [8.22, 3.2, 22.129], [1.22, 6.99, 23.52], [1.06, 9.94, 15.227], [5.192, 3.552, 12.522], [8.221, 5.728, 21.939], [1.051, 5.857, 19.837], [9.872, 4.627, 20.271], [2.653, 7.986, 16.538], [1.219, 0.482, 21.939], [6.459, 3.481, 16.684], [6.48, 9.576, 22.418], [1.43, 0.731, 19.783], [7.646, 5.811, 15.8], [7.8, 7.128, 12.168], [7.106, 1.578, 12.498], [3.479, 0.713, 16.225], [4.898, 5.424, 12.588], [6.582, 3.083, 10.401], [3.277, 5.566, 17.812], [9.595, 4.13, 10.714], [1.507, 9.941, 18.115], [1.194, 2.083, 14.893], [1.176, 8.147, 15.375], [8.264, 7.619, 15.674], [4.85, 1.989, 16.271], [6.462, 1.839, 20.253], [8.391, 0.684, 14.549], [10.123, 1.327, 16.761], [6.572, 3.164, 18.895], [3.197, 7.293, 19.927], [2.968, 8.456, 18.422], [4.849, 3.985, 18.84], [10.028, 8.012, 16.356], [6.401, 9.682, 13.585], [8.047, 4.61, 18.194], [4.924, 7.243, 17.835], [5.85, 1.466, 14.771], [1.512, 0.858, 16.251]]}, "structure_after_r2SCAN": {"cell_angstrom": [10.5, 10.5, 29.0], "elements": "O O Si O O O O Si O O O Si O O O Si O Si Si O O O O O O O Si O Si Si O O O Si O O Si O Si O Si O O O O Si O O Si O Si O O O O Si O O Si O O Si Si O O Si Si O Si Si O O O O Hf O O O O O O O O O Hf Hf O Hf Hf O O Hf O Hf O O O Hf O Hf Hf O O O O O O Hf Hf O O O Hf Hf O O Hf O Hf O O Hf O O O Hf O O O O Hf Hf O Hf O O O Hf O O O O Hf Hf O Ga O O Ta O O O O O Ga Ta Ta O O O Ta O Ta O O O O O O Ta", "tags": "10001001100001100100101100100110101011111001100111110011100001001111001122121112221222121112211211212121222122111212121122221221111222112111212111111111111111111111111111", "positions_angstrom": [[6.411, 9.128, 9.689], [10.329, 9.98, 5.269], [3.38, 1.358, 5.972], [6.757, 5.049, 8.166], [8.383, 5.45, 12.501], [6.169, 8.656, 5.469], [4.841, 9.188, 7.651], [1.866, 6.001, 13.283], [4.803, 1.194, 11.664], [3.032, 5.545, 5.044], [8.821, 7.913, 5.345], [7.364, 7.682, 6.012], [7.902, 3.769, 6.197], [8.213, 7.389, 10.29], [3.922, 9.676, 10.137], [0.332, 0.782, 6.088], [10.494, 8.426, 7.377], [4.167, 2.075, 8.919], [10.331, 9.633, 8.467], [9.469, 2.91, 8.193], [8.612, 7.884, 13.627], [4.723, 3.605, 8.793], [5.656, 5.411, 10.59], [5.4, 0.989, 9.066], [10.488, 4.592, 6.489], [1.016, 7.548, 5.078], [10.362, 3.336, 9.496], [3.54, 8.05, 5.706], [9.413, 3.357, 6.633], [6.046, 2.273, 11.593], [2.202, 0.358, 11.726], [0.295, 0.471, 7.691], [0.407, 1.987, 10.231], [10.304, 8.426, 5.747], [4.132, 9.314, 12.699], [1.853, 0.997, 5.652], [9.668, 4.537, 12.203], [2.408, 5.728, 14.808], [5.389, 8.547, 13.369], [3.96, 3.446, 16.134], [1.564, 0.845, 10.285], [9.912, 2.078, 5.765], [6.963, 6.157, 5.709], [7.23, 8.696, 16.076], [0.952, 4.434, 8.946], [3.625, 4.202, 5.81], [1.872, 6.428, 7.21], [0.633, 5.154, 12.657], [7.734, 8.397, 9.13], [3.222, 5.72, 12.337], [6.027, 4.325, 9.454], [0.921, 9.922, 9.702], [3.558, 1.579, 7.579], [3.666, 2.724, 5.121], [5.996, 7.246, 12.465], [5.132, 9.876, 9.082], [1.417, 7.548, 13.38], [4.324, 0.111, 5.505], [2.386, 6.914, 5.726], [5.187, 4.408, 6.178], [7.48, 7.823, 7.612], [8.113, 4.425, 16.224], [4.714, 9.126, 6.05], [2.556, 3.998, 7.034], [9.449, 3.589, 15.853], [3.768, 10.423, 11.585], [7.235, 0.574, 13.561], [2.866, 1.783, 9.841], [6.7, 4.818, 6.555], [1.29, 4.928, 7.445], [5.21, 5.353, 14.341], [8.841, 9.588, 9.017], [6.812, 5.72, 23.544], [1.562, 8.474, 21.784], [10.391, 2.936, 17.808], [1.554, 5.746, 21.592], [8.605, 7.293, 17.8], [1.518, 7.529, 18.293], [4.912, 7.911, 14.735], [5.066, 8.476, 21.772], [5.064, 0.501, 21.587], [6.812, 0.47, 23.54], [7.06, 4.504, 19.978], [3.31, 5.721, 23.538], [10.315, 9.594, 22.081], [8.56, 1.757, 23.177], [6.742, 7.038, 19.543], [8.561, 7.006, 23.174], [8.649, 0.66, 19.503], [3.495, 1.916, 19.457], [8.471, 2.132, 18.095], [5.062, 1.759, 23.17], [5.061, 3.224, 21.781], [3.161, 3.671, 18.066], [1.846, 2.098, 17.675], [10.312, 8.159, 23.609], [9.526, 3.181, 13.06], [5.067, 0.612, 19.494], [6.81, 8.161, 23.596], [4.938, 5.972, 19.304], [5.062, 7.011, 23.165], [3.149, 4.679, 19.941], [6.81, 2.911, 23.605], [10.483, 1.821, 19.488], [1.558, 3.222, 21.781], [10.309, 5.717, 23.544], [8.568, 8.471, 21.784], [10.25, 8.524, 18.278], [10.307, 4.341, 22.074], [10.308, 2.909, 23.602], [4.938, 9.658, 18.058], [10.171, 7.166, 19.792], [8.566, 5.977, 19.49], [3.308, 4.342, 22.074], [10.417, 9.859, 19.883], [3.315, 8.16, 23.595], [9.95, 2.057, 14.545], [10.315, 0.468, 23.553], [6.812, 8.553, 18.125], [3.268, 9.852, 19.904], [3.309, 2.91, 23.601], [3.315, 9.593, 22.07], [8.567, 0.495, 21.596], [5.063, 5.746, 21.588], [8.593, 9.816, 18.065], [1.56, 1.757, 23.173], [3.316, 0.469, 23.538], [1.224, 4.497, 17.964], [5.712, 1.644, 17.712], [6.818, 9.829, 19.87], [4.106, 6.328, 15.748], [6.812, 4.342, 22.075], [8.558, 3.218, 21.781], [1.559, 7.008, 23.173], [1.413, 9.977, 14.882], [5.443, 3.509, 12.488], [8.559, 5.745, 21.592], [1.412, 5.89, 19.486], [10.206, 4.64, 19.925], [2.908, 8.034, 16.278], [1.557, 0.499, 21.592], [6.789, 3.496, 16.344], [6.818, 9.594, 22.07], [1.749, 0.761, 19.44], [8.002, 5.821, 15.477], [7.909, 7.125, 12.044], [7.291, 1.438, 12.193], [3.799, 0.796, 15.94], [5.053, 5.373, 12.48], [6.657, 3.037, 10.277], [3.478, 5.636, 17.611], [9.589, 4.168, 10.63], [1.826, 9.995, 17.778], [1.464, 2.106, 14.584], [1.474, 8.186, 15.059], [8.572, 7.648, 15.435], [5.173, 2.068, 15.946], [6.774, 1.872, 19.918], [8.702, 0.56, 14.21], [10.433, 1.298, 16.479], [6.894, 3.201, 18.553], [3.508, 7.32, 19.663], [3.305, 8.484, 18.136], [5.188, 4.077, 18.463], [10.352, 8.076, 16.067], [6.612, 9.609, 13.337], [8.359, 4.629, 17.856], [5.169, 7.274, 17.573], [6.207, 1.402, 14.534], [1.841, 0.88, 15.937]]}, "run_times": ["melt and quench of 2 cells with the learned potential PET-MAD, 64 runs (170 atoms): 2,412 to 5,219 s each on 4 vCPUs (AMD EPYC, Intel Xeon).", "r²SCAN relaxation, 128 runs (170 atoms): 120 to 754 s each on 16 vCPUs (AMD EPYC, Intel Xeon).", "HSE06 single point, 4 runs (170 atoms): 473 to 785 s each on 16 vCPUs (AMD EPYC, Intel Xeon)."]}